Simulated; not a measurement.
{"formula": "Y8CoZn2", "space_group": "C2/m", "property": "electric field gradients and quadrupole couplings", "method": {"name": "r²SCAN", "program": "dft", "known_error": "In our tests on 74 crystals, none a known magnet or with a U, 83 quadrupole couplings lay typically 10% from the measured ones, but small ones can be far off, and in four salts with nearly degenerate d orbitals Fe's Mössbauer splittings were mostly 1.6 to 3 times too large."}, "notes": ["The gradients are for atoms at rest. Vzz is the tensor's principal value of largest size. A coupling is the size of eQVzz/h, for the isotope's tabulated quadrupole moment Q (Stone, IAEA, INDC(NDS)-0833, 2021). A site's number counts its element's sites in the structure's order.", "The gradients are those of the magnetic state, whose order, uneven filling of the orbitals or slight distortion can give a site a gradient or an asymmetry that the structure's symmetry forbids. Where it makes a site's atoms differ, the largest is given. An NQR line leaves out the hyperfine field of that order, which would split it.", "The remaining notes are on the crystal's structure and ground state.", "r²SCAN puts the magnetic metals Cr, Fe and Co too low in energy beside many of their compounds, so one that has been made can seem unstable, most of all where that element is among its competing phases.", "r²SCAN can give a metal moments that are too large, or that the real one lacks, and can choose the wrong order."], "caution": "Some of these results are doubtful; see the notes after them.", "structure": {"cell": {"a": 17.688, "b": 5.159, "c": 6.756, "beta": 107.89}, "sites": [["Y", "4i", 0.0895, 0, 0.4408], ["Y", "4i", 0.1625, 0, 0.9721], ["Y", "4i", 0.3014, 0, 0.6825], ["Y", "4i", 0.4724, 0, 0.2082], ["Co", "2a", 0, 0, 0], ["Zn", "4i", 0.317, 0, 0.2771]], "relaxed_in": "r²SCAN", "starting_structure": "a calculated one from the Alexandria database"}, "values": {"sites": {"Y1": {"Vzz_1e21_V_per_m2": 2.67, "asymmetry": 0.51}, "Y2": {"Vzz_1e21_V_per_m2": -5.35, "asymmetry": 0.18}, "Y3": {"Vzz_1e21_V_per_m2": -2.48, "asymmetry": 0.86}, "Y4": {"Vzz_1e21_V_per_m2": 2.68, "asymmetry": 0.33}, "Co": {"Vzz_1e21_V_per_m2": -1.67, "asymmetry": 0.57, "Vzz_axis": "along b", "isotope": "59Co", "quadrupole_coupling_size_MHz": 16.9, "highest_NQR_line_MHz": 3.51}, "Zn": {"Vzz_1e21_V_per_m2": -4.2, "asymmetry": 0.59, "isotope": "67Zn", "quadrupole_coupling_size_MHz": 12.4, "highest_NQR_line_MHz": 3.51}}}, "ground_state": {"method": "r²SCAN", "program": "dft", "energy_above_hull_meV_per_atom": 36, "magnetic_order": "antiferromagnetic"}, "notes_on_the_results": {"notes": ["By Löwdin's projections, Co's d orbitals hold 7.79 electrons, and dxy + dx²−y² − (dxz + dyz)/2 − dz² is −0.03, with z along the axis of Vzz. These counts move charge from anions to cations, so they compare only between sites with like neighbours, and to about 0.03 electron. A positive imbalance makes Vzz more positive, but uneven p orbitals, which aren't counted, often outweigh it.", "At Y1, Y2, Y3, Y4 and Zn, a coarser mesh of k-points may change the gradient by up to a quarter, or by 0.04 × 10²¹ V/m² where it is small.", "Where the asymmetry is near 1, Vzz's sign and axis say little."]}, "run_times": {"this_property": ["r²SCAN single point with electric field gradients, 2 runs (22 atoms, spin-polarised): 2.7 min (168 k-points) and 4.1 min (336 k-points) on 16 vCPUs (AMD EPYC).", "r²SCAN single point (22 atoms, 160 k-points, spin-polarised): 3.1 min on 16 vCPUs (AMD EPYC).", "Together these used 2.7 vCPU-hours."]}}